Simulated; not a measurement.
{"formula": "SrPdGaGe2", "space_group": "I-4m2", "property": "orbital make-up of the electronic states", "method": {"name": "r²SCAN, with Löwdin's projections of the states", "program": "our DFT code", "known_error": "In our tests on 61 crystals, our DFT code and VASP agreed within 0.05 eV on a centre and 1 point on a share nine times in ten, but another choice of orbitals often changes a share by 10 to 60% of itself, and typically moves a centre by 0.1 eV, or by 0.3 for an early metal's d and 0.7 for a metal's p."}, "notes": ["Our DFT code projects the states on free atoms' orbitals, made orthogonal by Löwdin's method, and our own script averages over energy, so counts and shares are approximate.", "A shell's centre is the mean energy of the middle 80% of its filled states, over all its element's atoms, and its marks are the means around their 10% and 90% points. Its count includes its share of the bonds, so a formally empty shell has one too.", "Energies are from the Fermi level, and states are counted down to −12 eV, or −17 for Ga 4s, Ga 4p, Ge 4s and Ge 4p. A shell may have gaps between its marks, so its centre is a mean and needn't be a level. Weight in a distant band can pull a mark far out, and the centre too.", "Densities of states are of both spins, and are converged to about 5%, except beside narrow peaks and in dips. Those at the Fermi level are averaged over about 0.1 eV, so beside a steep edge they take in its tail.", "The rest of the states lies in shells that aren't named, such as most elements' outer s, or in no orbital, as between the atoms. Most metals' empty p shells aren't projected on, so their neighbours' counts and shares take in part of that weight.", "The empty d shell of Sr is projected on for the shares, and not for the counts.", "The d shell of Sr is wide enough to take in part of the neighbours' states, so its weight at the Fermi level can be too high."], "values": {"filled_shells": {"Pd 4d": {"electrons_per_atom": 9.4, "centre_eV": -3.31, "lower_mark_eV": -4.7, "upper_mark_eV": -1.7}, "Ga 4s": {"electrons_per_atom": 1.1, "centre_eV": -7.07, "lower_mark_eV": -10.9, "upper_mark_eV": -1.7}, "Ga 4p": {"electrons_per_atom": 2.2, "centre_eV": -4.4, "lower_mark_eV": -9.8, "upper_mark_eV": -1.2}, "Ge 4s": {"electrons_per_atom": 1.4, "centre_eV": -9.06, "lower_mark_eV": -11.0, "upper_mark_eV": -3.2}, "Ge 4p": {"electrons_per_atom": 3.1, "centre_eV": -3.38, "lower_mark_eV": -7.2, "upper_mark_eV": -0.8}}, "states_at_the_fermi_level_per_eV_per_atom": 0.27, "mean_states_per_eV_per_atom_in_ranges_from_the_fermi_level": {"−1.5 to 0 eV": 0.4, "−0.3 to 0 eV": 0.29, "0 to 0.3 eV": 0.22, "0 to 1.5 eV": 0.35}, "shares_at_the_fermi_level_percent": {"Ge 4p": 38, "Sr 4d": 21, "Pd 4d": 16, "Ga 4p": 8, "Ge 4s": 5, "Ga 4s": 5, "the rest": 6}, "states_at_the_fermi_level_per_eV_per_atom_of_its_element": {"Sr 4d": 0.28, "Pd 4d": 0.22, "Ga 4s": 0.069, "Ga 4p": 0.11, "Ge 4s": 0.036, "Ge 4p": 0.26}}, "structure": {"cell": {"a": 4.326, "c": 10.768}, "sites": [["Sr", "2a", 0, 0, 0], ["Pd", "2c", 0, 0.5, 0.25], ["Ga", "2d", 0, 0.5, 0.75], ["Ge", "4e", 0, 0, 0.3807]], "relaxed_in": "r²SCAN", "starting_structure": "a calculated one from the Alexandria database"}, "ground_state": {"method": "r²SCAN", "program": "our DFT code", "energy_above_hull_meV_per_atom": 33, "magnetic_order": "none"}, "notes_on_the_results": {"notes": ["Within 1.5 eV of the Fermi level the density of states, per eV and atom and averaged over about 0.1 eV, is highest (0.62) at −1.45 eV. Within 1.5 eV of the Fermi level it is lowest (0.19) at +0.30 eV."]}, "run_times": {"this_property": ["Our DFT code, r²SCAN single point with density of states, 2 runs (5 atoms, 9×9×9 k-mesh, 16×16×16 k-mesh for the density of states): 52 to 59 s each on 4 vCPUs (AMD EPYC).", "Of these, the runs added for the analysis of the shells (methods run: r²SCAN) used 3.5 vCPU-minutes.", "Of these, the runs added for the analysis of the Fermi level (methods run: r²SCAN) used 3.9 vCPU-minutes.", "A calculation may also rest on runs that weren't added for it."]}}